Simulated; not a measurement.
{"formula": "GaN", "space_group": "F-43m", "property": "point defect", "of": {"defect": "Sn on Ga's site"}, "method": {"name": "r²SCAN supercell at one k-point, searched from several starting structures in PBEsol, corrected for its size, and set against HSE06's band edges", "program": "VASP 6.6.1, with our DFT code for the band edges and the permittivity, and pydefect 0.10.1 for the correction", "known_error": "Twenty donors' levels were 0.15 eV from measured ones on average, but the seven deeper than 0.1 eV were 0.4 off and the worst 1.4; formation energies were 0.5 eV off for Schottky and Frenkel pairs, nearly all in halides, and a like calculation of neutral oxygen vacancies was 0.8 eV off."}, "notes": ["Charges from +1 to −1 were calculated, in a supercell of 54 atoms whose images lie 9.5 Å apart. There, at one mean-value k-point, away from Γ, VASP relaxed seven defect structures with PBEsol, and then, with r²SCAN, the best at each charge that the defect held. A relaxation stops, often at its first step in the second functional, once it is predicted to gain under 4 meV more in the first or 8 meV in the second, and that gain is counted. One that runs out of steps may have up to 50 meV left. The size correction (after Kumagai and Oba) uses a static permittivity of 9.9.", "A DX centre isn't ruled out, since the search has missed that deep state of charge −1 in other such donors. Only the nearest neighbours are listed, so longer bonds may be left out. HSE06 often makes so wide a gap too narrow, by a few tenths of an eV or, in the widest, by over 2 eV, so levels may lie further from one edge or both than is given, and one just inside the true gap may be missed. The edges' error also passes into the formation energies of charged states, and of those with a shallow or localised carrier.", "The remaining notes are on the crystal's structure and ground state.", "The gap in r²SCAN is typically 20 to 30% too narrow, by our tests."], "caution": "Some of these results are doubtful; see the notes after them.", "values": {"host_band_gap_eV": 3.0, "stable_charges": [1, 0], "transition_levels": [{"charges": "+1/0", "above_valence_band_eV": 2.98, "below_conduction_band_eV": 0.02, "kind": "shallow donor"}], "formation_energy_with_fermi_level_at_valence_band_top_eV": {"+1": -0.23, "0": 2.75}, "formation_energy_with_fermi_level_in_mid_gap_eV": 1.28, "growth_for_these_energies": {"favours_the_defect": "most", "chemical_potentials_from_elements_at_0_K_eV": {"Sn": 0.0, "Ga": -0.26}, "in_equilibrium_with": ["N₂ gas at 1000 K and 1 bar", "elemental Sn"]}}, "structure": {"cell": {"a": 4.498}, "sites": [["Ga", "4a", 0, 0, 0], ["N", "4c", 0.25, 0.25, 0.25]], "relaxed_in": "r²SCAN", "starting_structure": "a calculated one from the Open Quantum Materials Database"}, "ground_state": {"method": "r²SCAN", "program": "our DFT code", "energy_above_hull_meV_per_atom": 7, "magnetic_order": "none"}, "repeats": [{"of": "the study of a defect", "report": ["With r²SCAN, our DFT code recomputed the charge states that are stable or nearly so, on VASP's structures, with its own PAW files and elemental energies. The conditions of growth, the permittivity and HSE06's shift of the band edges weren't recomputed. Our DFT code's orbitals weren't examined, so VASP's runs decide which states count, and which of them move with a band edge. VASP's values are in brackets. Counting from the valence-band top, it has (+1/0) shallow, about 0.025 eV from the conduction-band bottom by a hydrogen-like model (shallow, about 0.025 eV from the conduction-band bottom by a hydrogen-like model). The defect's formation energy in mid-gap is 1.24 eV (1.28 eV). A shallow level comes from our DFT code's own mass, but the search for a deeper state wasn't repeated.", "VASP finds no acceptor level, and the states that our DFT code repeated give none. A shallow level is a hydrogen-like estimate from our DFT code's own mass, and the search for a deeper state wasn't repeated."], "run_times": {"this_calculation": ["Our DFT code, r²SCAN single point, 2 runs (54 atoms, 1 k-point): 13 s (charged cell) and 14 s on 4 vCPUs (AMD EPYC).", "pydefect, finite-size charge corrections: 2 s on 4 vCPUs (Intel Xeon).", "Our DFT code, r²SCAN single point with band energies (2 atoms, 9×9×9 k-mesh, bands at 26 k-points): 4 s on 4 vCPUs (AMD EPYC).", "Together these used 2.2 vCPU-minutes."]}}], "notes_on_the_results": {"notes": ["Aligned by the mean electrostatic potential, HSE06's valence-band top lies 0.56 eV below r²SCAN's, and its conduction-band bottom 0.29 eV above r²SCAN's, whose gap is 2.15 eV with the supercell's settings. Unless it is said below, a deep level stays put while those edges move, so its depth changes by that edge's shift.", "The level (+1/0) is shallow: no deeper state of its electron was found by a search that began in PBEsol, and a hydrogen-like model with a calculated band mass of 0.18 free-electron masses binds it by roughly 0.025 eV.", "At a charge of +1, it has 4 N at 2.03 Å, where Ga had 4 N at 1.95 Å.", "With the Fermi level at the valence-band top, the formation energy is 7.92 eV at a charge of −1. By these runs that charge is never stable, and in a larger cell the defect may not keep it.", "N₂ is taken as no richer than at 1000 K and 1 bar, and all else is at 0 K. With the Fermi level less than 0.23 eV above the valence-band top its energy is below zero, so it would form until it had pushed the Fermi level back.", "The remaining notes are on the crystal's structure and ground state.", "The crystal lies 7 meV per atom above another structure of this formula, one from the Materials Project in space group P6_3mc."]}, "run_times": {"this_property": ["Our DFT code, r²SCAN single point (2 atoms, 7×7×7 k-mesh): 3 s on 4 vCPUs (Intel Xeon 6975P-C).", "Our DFT code, HSE06 single point (2 atoms, 7×7×7 k-mesh): 2 s on 16 vCPUs (AMD EPYC).", "Our DFT code, r²SCAN single point with band energies (2 atoms, 9×9×9 k-mesh, bands at 4 k-points): 5 s on 4 vCPUs (AMD EPYC).", "Our DFT code, r²SCAN DFPT Γ-point phonons, permittivity and Born charges with their ground state (2 atoms, 9×9×9 k-mesh, 9×9×9 k-mesh for the density and further k-points of its own for the field's response): 14 s on 4 vCPUs (Intel Xeon Platinum 8124M).", "pydefect, finite-size charge corrections, 8 runs: 1 to 2 s each on 4 vCPUs (AMD EPYC), summing to 14 s.", "Its runs, timed or not, include those on the perfect crystal, and any on an element, but not those behind its hull of competing phases."]}}